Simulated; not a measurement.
{"subject": "A step of wet etching: the Ga–As bond of GaCl₂(H₂O)–AsH₂, attacked in water by water, with 3 further water molecules", "context": "The cluster is a free molecule that stands for one site of GaAs, with no lattice to hold it. A metal starts with at most four neighbours here, fewer than it has in many solids, and so may react far more easily than its film. Its levels include its uptake of water, which is taken to be fast, so they aren't like for like with a nonmetal's. It can take up only the case's own few waters, which it shares with any second metal, so it may still have too few. The etchant is met in rinses and every aqueous bath. Clusters and etchants are crossed systematically, so this needn't be a workable etch, and one step's rate isn't a film's etch rate.", "cluster_smiles": "[OH2]->[Ga:1]([Cl])([Cl])[AsH2:2]", "etchant_smiles": "[OH2:3]", "numbered_atoms": "1 is the centre, 2 leaves it, and 3 or an atom like it attacks. Protons on N, O, S and halogens are free to move, so the names are of the starting forms.", "total_charge": 0, "method": {"search": "A learned potential (OrbMol-v2), with a correction for the solvent that we fitted to DFT, searched at random for the complexes, intermediates and saddles, with protons passing directly or by way of the other molecules. It kept only paths on which the named etchant breaks the named bond, though a water may bind the centre too, and which leave the cluster's other bonds whole. So an attack by another of the molecules, on another bond or on a capping group may be faster. Most of that search ran on a quicker network that we taught to copy the potential, which then refined the lowest. A second search tried more of the waters on each metal, and other ways of sharing them and their protons, at the minima and saddles of the likelier paths, and a third did so again at those that then seemed to decide the barrier. DFT converged those that seemed clearly lower, and ωB97M-V chose among them. B3LYP-D4 binds each of a metal's ligands about 10 kJ/mol more weakly than ωB97M-V. That, and its liking for H₃O⁺, were then allowed for in choosing those forms, the paths and the side wells. All structures are closed shells, so no path by way of radicals, or of the solid's own electrons and holes, was searched.", "structures_and_vibrations": "B3LYP-D4 in PySCF, in a C-PCM continuum of water with SMD's radii (but at least 2 Å for metals), then converged the lowest candidates, followed each saddle downhill to both its ends by relaxations in short steps, and gave the vibrations, by differences of its forces. Its basis is def2-SVP on H to F, and def2-TZVP on heavier atoms without the main groups' f functions, with diffuse functions on N, chalcogens and halogens. Every structure, vibration and energy here is from DFT or beyond. ", "energies": "Final energies are single points by PySCF, in the def2-TZVPD basis with density fitting, in SMD's continuum of water at 25 °C, with SMD18's radii for Br and I and at least 2 Å for each metal. Elements past Kr have def2's scalar-relativistic core potentials, and there is no other relativity, no spin–orbit coupling and no counterpoise correction. The second continuum is C-PCM, with 1.2 times the van der Waals radii (1.32 Å for H, and at least 2.4 Å for metals) and no surface tensions. The values in a vacuum are on the same structures. There most ions with two or more negative charges don't bind their last electrons, which only the basis holds in. CCSD(T) is a composite estimate of its basis limit in a vacuum, with ωB97M-V's solvation energy added: Hartree–Fock in quadruple zeta, MP2's correlation extrapolated from triple and quadruple zeta (both by PySCF), and Psi4's DLPNO-CCSD(T) less its local MP2 in triple zeta, with its normal cut-offs, but for a tight one on pairs and looser ones on triples. The bases are jun-cc-pV(n+d)Z for H, B to F and Al to Cl, cc-pwCVnZ for the d block, and aug-cc-pwCVnZ less its highest diffuse shell for the heavier p block, with core potentials from Cu on. The d block's outer cores and the heavier p block's d shells are correlated, and other cores are frozen. On 14 small reactions of ours, the local approximation was 0.014 eV (0.6% of their mean size) from canonical CCSD(T) on average, and at most 0.04 eV (3%), and bound every complex a little too weakly.", "charges_and_bond_orders": "Charges, Wiberg's bond orders (both in intrinsic atomic orbitals) and frontier levels are ωB97M-V's in SMD. Atoms are numbered by their lines in that point's own structure, and angles are in degrees.", "free_energies": "A free energy adds to each method's energy the zero-point and thermal terms of a rigid rotor and harmonic oscillator, with Grimme's free-rotor entropy for soft modes, at 1 mol/L. Each state is the lowest arrangement that was found for it, with no symmetry number or entropy of conformers, so values are for one bond. Changes of conformer and of hydrogen bonds, the moves of protons away from an intermediate's centre or within the reactants' and products' complexes, and a metal's uptake of water are all taken to be fast.", "barriers_and_rates": "The barrier is the largest rise in free energy along the path, from the separate reactants, their complex, or any intermediate that is reached before that rise's top. B3LYP-D4, with estimated thermal terms, judges which minima off the path are so reached. But where such a minimum seemed deep enough to raise the barrier, and its way in lay within about 30 kJ/mol of that top, ωB97M-V at 25 °C settles it for all methods. Every method's barrier is along the path that is lowest by ωB97M-V, which needn't be its own lowest. Rates are Eyring's, with no tunnelling or recrossing. The continuum is that of pure water at 25 °C at every temperature, which is a rough stand-in for a hot or concentrated bath, and its own entropy is counted in the energy. Bringing molecules together costs a gas's entropy here, so a barrier from the separate reactants probably grows too fast with temperature, by roughly 15 kJ/mol in 100 K, and these rates give no reliable activation energy."}, "known_errors": "These calculations missed their check against measurements, in every method. On 31 measured rates of molecules in water, ωB97M-V's barriers are 13 kJ/mol (17%) off on average, which is over a hundredfold in rate. It orders 49 of 53 clearly different pairs of molecules' rates rightly, but its differences are about as far off as the measured ones are large. Against 19 etch rates of Si, Ge and their compounds, each taken as one site's barrier, it's 27 kJ/mol (30%) off, and orders only 16 of 21 clear pairs rightly, so it doesn't predict selectivities. Its 22 activation energies are 30 kJ/mol (51%) too low on average. No molecule tested an oxidation, fluoride's attack on Si, or any bond of Si or Ge but Si–O, and nothing tested HfO₂, ZrO₂, a low-k film or any III–V compound but AlN. For metals, ωB97M-V's barriers are 15 kJ/mol (29%) too low on average for eight exchanges on dissolved Al and Ga. Against nine etch rates of metals' oxides they are 44 (54%) too low, and order only 8 of 14 clear pairs rightly. In our own tests, three new searches in place of the one, with an earlier and less thorough way of following them up, moved 102 barriers by 4 kJ/mol (6%) on average, 13 of them by over 10, and by at most 26. Converging and vibrating the structures again in a triple-zeta basis on every atom moved 21 smaller cases' barriers by 1.2 kJ/mol (1.4%) on average, and by at most 4. The forces leave out the grid's response. Adding it, on a finer grid, moved 34 structures' free energies by 0.3 kJ/mol on average (0.4% of a typical barrier), and by at most 3.", "separate_reactants": {"about": "The zero of every level is the cluster alone at 1 mol/L, and the etchant together with its waters at 13.8 mol/L, which is pure water's 55.3 shared among such clusters, each in the continuum. Its metal has taken up no more water there, so the other levels include any that it then binds.", "cluster": {"centre": "Ga2", "centre's_charge": 0.76, "centre's_neighbours": [{"atoms": "Ga2–As5", "group": "AsH₂, which leaves", "length_ang": 2.421, "bond_order": 0.99, "charge": -0.07}, {"atoms": "Ga2–O1", "group": "OH₂", "length_ang": 2.053, "bond_order": 0.36, "charge": -0.67, "hydrogen_bonds_accepted": 0, "angle_from_the_leaving_atom": 109}, {"atoms": "Ga2–Cl3", "group": "Cl", "length_ang": 2.235, "bond_order": 0.81, "charge": -0.44, "hydrogen_bonds_accepted": 0, "angle_from_the_leaving_atom": 119}, {"atoms": "Ga2–Cl4", "group": "Cl", "length_ang": 2.241, "bond_order": 0.8, "charge": -0.45, "hydrogen_bonds_accepted": 0, "angle_from_the_leaving_atom": 119}], "highest_filled_eV": -9.093, "lowest_empty_eV": 0.438}, "etchant_with_its_waters": {"molecules": "4 H₂O", "highest_filled_eV": -11.552}}, "mechanism": "hydrolysis, in which the metal's uptake of water isn't counted as a step of its own", "lowest_path_found": [{"point": "the reactants' complex", "molecules": "AsGaH₄OCl₂ + 4 H₂O", "free_energy_at_25_C_kJ_per_mol": {"ωB97M-V": -2.1, "PBE0-D3(BJ)": -10.5, "r²SCAN-D4": -9.0, "LC-ωPBE-D3(BJ)": -7.2, "ωB97M-V in C-PCM": -7.3}, "energy_without_thermal_terms_by_ωB97M-V_kJ_per_mol": -48.7, "centre": "Ga2", "centre's_charge": 0.76, "centre's_neighbours": [{"atoms": "Ga2–As5", "group": "AsH₂, which leaves", "length_ang": 2.427, "bond_order": 0.95, "charge": -0.11}, {"atoms": "Ga2–O1", "group": "OH₂", "length_ang": 1.972, "bond_order": 0.44, "charge": -0.73, "hydrogen_bonds_accepted": 0, "angle_from_the_leaving_atom": 111}, {"atoms": "Ga2–Cl3", "group": "Cl", "length_ang": 2.25, "bond_order": 0.78, "charge": -0.46, "hydrogen_bonds_accepted": 0, "angle_from_the_leaving_atom": 120}, {"atoms": "Ga2–Cl4", "group": "Cl", "length_ang": 2.248, "bond_order": 0.79, "charge": -0.45, "hydrogen_bonds_accepted": 0, "angle_from_the_leaving_atom": 116}]}, {"point": "saddle 1", "what": "Between the two ends of its descents, H17 moves from O7 to As5.", "unstable_mode_per_cm": "889i", "that_mode_mostly_changes": ["O7–H17", "As5–H17"], "free_energy_at_25_C_kJ_per_mol": {"ωB97M-V": 66.0, "PBE0-D3(BJ)": 47.6, "r²SCAN-D4": 44.0, "LC-ωPBE-D3(BJ)": 45.9, "ωB97M-V in C-PCM": 70.8}, "energy_without_thermal_terms_by_ωB97M-V_kJ_per_mol": 25.3, "centre": "Ga2", "centre's_charge": 0.82, "centre's_neighbours": [{"atoms": "Ga2–As5", "group": "AsH₃, which leaves", "length_ang": 2.436, "bond_order": 0.82, "charge": 0.18}, {"atoms": "Ga2–Cl3", "group": "Cl", "length_ang": 2.24, "bond_order": 0.8, "charge": -0.45, "hydrogen_bonds_accepted": 0, "angle_from_the_leaving_atom": 115}, {"atoms": "Ga2–Cl4", "group": "Cl", "length_ang": 2.239, "bond_order": 0.8, "charge": -0.45, "hydrogen_bonds_accepted": 0, "angle_from_the_leaving_atom": 113}, {"atoms": "Ga2–O6", "group": "OH", "length_ang": 1.876, "bond_order": 0.59, "charge": -0.85, "hydrogen_bonds_accepted": 2, "angle_from_the_leaving_atom": 104}], "other_changing_bonds": [{"atoms": "As5–H17", "length_ang": 1.669, "bond_order": 0.66}, {"atoms": "O7–H17", "length_ang": 1.39, "bond_order": 0.28}]}, {"point": "intermediate 1", "what": "an intermediate with the bond whole, and no new group other than water on the metal", "molecules": "AsGaH₄OCl₂ + 4 H₂O", "free_energy_at_25_C_kJ_per_mol": {"ωB97M-V": 35.9, "PBE0-D3(BJ)": 30.2, "r²SCAN-D4": 29.1, "LC-ωPBE-D3(BJ)": 16.5, "ωB97M-V in C-PCM": 52.0}, "energy_without_thermal_terms_by_ωB97M-V_kJ_per_mol": -4.9, "centre": "Ga2", "centre's_charge": 0.86, "centre's_neighbours": [{"atoms": "Ga2–As5", "group": "AsH₃, which leaves", "length_ang": 2.484, "bond_order": 0.7, "charge": 0.41}, {"atoms": "Ga2–O1", "group": "OH", "length_ang": 1.839, "bond_order": 0.66, "charge": -0.9, "hydrogen_bonds_accepted": 1, "angle_from_the_leaving_atom": 110}, {"atoms": "Ga2–Cl3", "group": "Cl", "length_ang": 2.227, "bond_order": 0.81, "charge": -0.43, "hydrogen_bonds_accepted": 0, "angle_from_the_leaving_atom": 108}, {"atoms": "Ga2–Cl4", "group": "Cl", "length_ang": 2.222, "bond_order": 0.82, "charge": -0.43, "hydrogen_bonds_accepted": 0, "angle_from_the_leaving_atom": 108}]}, {"point": "saddle 2", "what": "Between the two ends of its descents, Ga2–As5 breaks.", "unstable_mode_per_cm": "52i", "that_mode_mostly_changes": ["Ga2–As5"], "free_energy_at_25_C_kJ_per_mol": {"ωB97M-V": 28.0, "PBE0-D3(BJ)": 32.9, "r²SCAN-D4": 23.4, "LC-ωPBE-D3(BJ)": 21.5, "ωB97M-V in C-PCM": 27.6}, "energy_without_thermal_terms_by_ωB97M-V_kJ_per_mol": -14.2, "note": "By ωB97M-V, with the thermal terms, it lies under a neighbouring minimum, and so is no barrier from that side.", "centre": "Ga2", "centre's_charge": 0.98, "centre's_neighbours": [{"atoms": "Ga2–As5", "group": "AsH₃, which leaves", "length_ang": 3.121, "bond_order": 0.25, "charge": 0.21}, {"atoms": "Ga2–O1", "group": "OH₂", "length_ang": 2.009, "bond_order": 0.4, "charge": -0.7, "hydrogen_bonds_accepted": 0, "angle_from_the_leaving_atom": 173}, {"atoms": "Ga2–Cl3", "group": "Cl", "length_ang": 2.221, "bond_order": 0.8, "charge": -0.42, "hydrogen_bonds_accepted": 0, "angle_from_the_leaving_atom": 83}, {"atoms": "Ga2–Cl4", "group": "Cl", "length_ang": 2.211, "bond_order": 0.82, "charge": -0.42, "hydrogen_bonds_accepted": 0, "angle_from_the_leaving_atom": 87}, {"atoms": "Ga2–O7", "group": "OH", "length_ang": 1.843, "bond_order": 0.65, "charge": -0.88, "hydrogen_bonds_accepted": 1, "angle_from_the_leaving_atom": 78}]}, {"point": "the products' complex", "molecules": "GaH₃O₂Cl₂ + AsH₃ + 3 H₂O", "free_energy_at_25_C_kJ_per_mol": {"ωB97M-V": 4.3, "PBE0-D3(BJ)": 6.0, "r²SCAN-D4": -2.6, "LC-ωPBE-D3(BJ)": -3.6, "ωB97M-V in C-PCM": 6.1}, "energy_without_thermal_terms_by_ωB97M-V_kJ_per_mol": -31.4, "centre": "Ga2", "centre's_charge": 1.07, "centre's_neighbours": [{"atoms": "Ga2–As5", "group": "AsH₃, which leaves", "length_ang": 4.359, "bond_order": 0, "charge": 0.12}, {"atoms": "Ga2–O1", "group": "OH", "length_ang": 1.84, "bond_order": 0.66, "charge": -0.88, "hydrogen_bonds_accepted": 1}, {"atoms": "Ga2–Cl3", "group": "Cl", "length_ang": 2.203, "bond_order": 0.84, "charge": -0.42, "hydrogen_bonds_accepted": 0}, {"atoms": "Ga2–Cl4", "group": "Cl", "length_ang": 2.203, "bond_order": 0.84, "charge": -0.41, "hydrogen_bonds_accepted": 0}, {"atoms": "Ga2–O6", "group": "OH₂", "length_ang": 1.93, "bond_order": 0.47, "charge": -0.73, "hydrogen_bonds_accepted": 0}], "imaginary_modes_counted_as_real_per_cm": ["74i"]}], "barrier": {"at_25_C_kJ_per_mol": {"ωB97M-V": 68.1, "PBE0-D3(BJ)": 58.0, "r²SCAN-D4": 53.0, "LC-ωPBE-D3(BJ)": 53.0, "ωB97M-V in C-PCM": 78.1}, "range_over_the_methods_kJ_per_mol": 25.1, "that_range_as_percent_of_ωB97M-V's_barrier": 37, "by_ωB97M-V_it_runs": "from the reactants' complex to saddle 1", "its_parts_by_ωB97M-V_kJ_per_mol": {"energy_in_a_vacuum": 64.0, "the_continuum": 10.0, "zero_point_energy": -11.1, "thermal_enthalpy": -3.9, "minus_T_times_entropy": 9.0}, "the_same_rise_by_the_structures'_B3LYP-D4_kJ_per_mol": 58.6}, "rates": [{"celsius": 25, "barrier_by_ωB97M-V_kJ_per_mol": 68.1, "log10_of_the_rate_per_second_in_pure_water": {"ωB97M-V": 0.9, "PBE0-D3(BJ)": 2.6, "r²SCAN-D4": 3.5, "LC-ωPBE-D3(BJ)": 3.5, "ωB97M-V in C-PCM": -0.9}}, {"celsius": 80, "barrier_by_ωB97M-V_kJ_per_mol": 75.6, "log10_of_the_rate_per_second_in_pure_water": {"ωB97M-V": 1.7, "PBE0-D3(BJ)": 4.1, "r²SCAN-D4": 4.8, "LC-ωPBE-D3(BJ)": 4.7, "ωB97M-V in C-PCM": 1.0}}, {"celsius": 160, "barrier_by_ωB97M-V_kJ_per_mol": 89.8, "log10_of_the_rate_per_second_in_pure_water": {"ωB97M-V": 2.1, "PBE0-D3(BJ)": 4.3, "r²SCAN-D4": 4.8, "LC-ωPBE-D3(BJ)": 4.5, "ωB97M-V in C-PCM": 1.5}}], "net_reaction": {"about": "That bond's reaction with the neutral reagent, between separate molecules in the continuum with no explicit water, each at 1 mol/L but for water, which is pure. Against eight measured equilibria, ωB97M-V's net reactions are 28 kJ/mol (109%) too favourable for the four in which HF replaces a borate's OH, and 6 (47%) off on average for the rest.", "smiles": "O + [OH2]->[Ga]([Cl])([Cl])[AsH2] >> [AsH3] + [OH][Ga](<-[OH2])([Cl])[Cl]", "free_energy_at_25_C_kJ_per_mol": {"ωB97M-V": 2.8, "PBE0-D3(BJ)": 12.9, "r²SCAN-D4": 1.2, "LC-ωPBE-D3(BJ)": 1.4, "CCSD(T)": 4.1, "ωB97M-V in C-PCM": 1.1}, "energy_without_thermal_terms_by_ωB97M-V_kJ_per_mol": 22.3}, "starts_in_the_search": 10752, "series": ["GaCl₂(H₂O) bound to an element of group V, in which what changes is the group that leaves", "GaCl₂(H₂O)–AsH₂ with each etchant"], "structures_ang": {"the separate cluster": ["O -0.804 1.261 0.125", "Ga 0.120 -0.333 -0.781", "Cl -1.582 -0.985 -2.074", "Cl 1.599 0.726 -2.089", "As 0.951 -1.825 0.935", "H -1.007 2.040 -0.424", "H -0.329 1.594 0.908", "H -0.405 -1.832 1.637", "H 1.458 -0.647 1.764"], "the reactants' complex": ["O -0.807 1.607 0.595", "Ga -2.182 0.595 -0.394", "Cl -2.972 2.235 -1.717", "Cl -3.689 0.261 1.240", "As -1.252 -1.409 -1.397", "O 2.643 -0.292 -0.666", "O 1.113 -1.841 1.068", "O 1.249 2.017 -0.959", "O 0.166 0.228 2.601", "H -0.007 1.803 0.002", "H -0.448 1.098 1.392", "H -0.677 -0.652 -2.588", "H -2.547 -1.763 -2.119", "H 2.719 -0.795 -1.491", "H 2.144 -0.883 -0.055", "H 0.388 -2.136 0.483", "H 1.490 -2.652 1.446", "H 1.765 1.169 -0.908", "H 0.938 2.072 -1.876", "H 0.501 -0.584 2.148", "H -0.536 -0.080 3.194"], "saddle 1": ["O -2.397 -0.408 -0.374", "Ga 0.886 -2.075 0.698", "Cl 2.499 -2.311 2.234", "Cl 0.112 -4.112 0.183", "As 1.538 -0.797 -1.271", "O -0.512 -1.079 1.454", "O -0.803 0.993 -2.042", "O 0.359 1.473 1.801", "O -0.079 2.997 -0.410", "H -2.754 -1.225 -0.754", "H -1.743 -0.703 0.314", "H 2.796 -0.049 -0.933", "H 2.040 -1.763 -2.306", "H -0.859 -1.467 2.272", "H 0.038 0.539 1.696", "H -0.589 1.800 -1.492", "H 0.322 0.208 -1.815", "H -0.775 3.631 -0.181", "H 1.304 1.391 1.997", "H -1.464 0.486 -1.491", "H 0.079 2.470 0.418"], "intermediate 1": ["O -0.242 0.898 -1.865", "Ga 1.337 1.607 -1.241", "Cl 1.181 3.793 -0.844", "Cl 2.900 1.209 -2.768", "As 2.000 0.477 0.869", "O -2.223 1.494 -0.032", "O -1.764 -0.307 1.970", "O 0.005 -1.782 -1.761", "O -0.398 -2.391 0.860", "H -0.089 -0.791 -1.829", "H -0.976 1.111 -1.238", "H 3.189 1.068 1.560", "H 2.363 -0.965 0.705", "H -2.026 2.370 0.333", "H -2.068 0.864 0.718", "H -2.597 -0.660 2.317", "H 0.940 0.465 1.924", "H 0.920 -1.962 -2.024", "H -0.242 -2.198 -0.102", "H -0.914 -3.211 0.872", "H -1.296 -1.088 1.576"], "saddle 2": ["O -1.349 -1.153 1.909", "Ga -1.411 -0.558 -0.008", "Cl -0.069 -2.095 -0.885", "Cl -3.565 -0.902 -0.373", "As -1.273 0.634 -2.890", "O 2.636 -0.480 0.822", "O -0.821 1.158 0.315", "O 1.643 1.558 -0.705", "O 0.945 -0.615 2.936", "H 1.584 -0.526 2.176", "H -1.562 -2.086 2.075", "H 0.089 0.994 -3.462", "H -1.706 -0.201 -4.084", "H 2.333 0.256 0.230", "H 2.423 -1.287 0.328", "H 0.937 0.252 3.371", "H -0.731 1.312 1.270", "H 1.591 1.338 -1.648", "H 0.711 1.451 -0.374", "H -1.960 1.907 -3.357", "H -0.444 -0.959 2.354"], "the products' complex": ["O -0.512 0.831 -1.420", "Ga -1.476 -0.577 -0.733", "Cl -3.614 -0.052 -0.810", "Cl -1.035 -2.541 -1.629", "As 2.760 -1.200 -1.550", "O -1.094 -0.779 1.148", "O -1.430 1.470 2.374", "O -0.735 2.963 0.234", "O 1.346 -1.567 1.594", "H 0.424 0.601 -1.540", "H -2.360 1.613 2.608", "H 4.220 -0.874 -1.832", "H 2.237 -0.303 -2.664", "H -1.240 0.085 1.675", "H -0.153 -1.102 1.345", "H -1.240 2.106 1.632", "H 2.757 -2.450 -2.418", "H -1.423 3.540 -0.131", "H -0.645 2.219 -0.419", "H 1.402 -2.514 1.800", "H 1.813 -1.469 0.736"]}, "run_times": ["search by a learned potential (OrbMol-v2) plus a model of solvation, 5 runs (12 to 21 atoms): 147 to 1,181 s each on 16 vCPUs (AMD EPYC).", "convergence of saddles, with the descents to their ends, by B3LYP-D4 in C-PCM water, in PySCF, 3 runs (21 atoms): 485 to 800 s each on 8 vCPUs (AMD EPYC, Intel Xeon).", "relaxation of the lowest candidates by B3LYP-D4 in C-PCM water, in PySCF, 4 runs (21 atoms): 139 to 566 s each on 8 vCPUs (AMD EPYC, Intel Xeon).", "vibrations by B3LYP-D4 in C-PCM water, in PySCF, 5 runs (21 atoms): 603 to 828 s each on 16 vCPUs (AMD EPYC).", "def2-TZVPD single points in PySCF, in four functionals in SMD water, and in ωB97M-V also in C-PCM and a vacuum, 11 runs (3 to 21 atoms): 18 to 978 s each on 4 vCPUs (AMD EPYC, Intel Xeon).", "search by a learned potential (OrbMol-v2) plus a model of solvation, 4 runs (3 to 9 atoms): 10 to 216 s each on 4 vCPUs (AMD EPYC).", "relaxation of the lowest candidates by B3LYP-D4 in C-PCM water, in PySCF, 5 runs (3 to 12 atoms): 17 to 179 s each on 4 vCPUs (AMD EPYC).", "vibrations by B3LYP-D4 in C-PCM water, in PySCF, 5 runs (3 to 12 atoms): 7 to 250 s each on 4 vCPUs (AMD EPYC, Intel Xeon)."]}